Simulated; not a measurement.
{"formula": "Bi3InSe6", "space_group": "R3m", "property": "electronic permittivity and Born charges", "method": {"name": "HSE06 perturbation theory, with the ions held, on the structure from r²SCAN+rVV10", "program": "dft", "known_error": "In our tests of HSE06 on 19 crystals without moments, the electronic permittivity was typically 2% from the measured one, and at worst 35% too low."}, "notes": ["Those differ slightly, which adds to the error of any difference between the runs, and can by itself fail a check.", "The structure's stability wasn't tested in HSE06.", "The remaining notes are on the crystal's structure and ground state.", "The ground state's two gaps alone don't show whether spin–orbit coupling has inverted the bands.", "Without spin–orbit coupling, the gap in r²SCAN+rVV10 of a compound of Pb, Bi or Po can be far wider than the real one, as it is in PbTe and Bi₂Te₃.", "With spin–orbit coupling a gap in r²SCAN+rVV10 is usually too narrow, unless the bands are inverted, so it needn't be nearer the real one than the gap without."], "caution": "Some of these results are doubtful; see the notes after them.", "values": {"electronic_permittivity": null, "refractive_index": null, "principal_refractive_indices": null, "birefringence": null, "reflectance_below_the_gap": null, "electronic_polarisability_Å3_per_formula_unit": null, "electronic_permittivity_tensor": null, "born_charges_e": null}, "structure": {"cell": {"a": 4.096, "c": 58.049}, "sites": [["Bi", "3a", 0, 0, 0], ["Bi", "3a", 0, 0, 0.1028], ["Bi", "3a", 0, 0, 0.5035], ["In", "3a", 0, 0, 0.6023], ["Se", "3a", 0, 0, 0.1972], ["Se", "3a", 0, 0, 0.2994], ["Se", "3a", 0, 0, 0.4089], ["Se", "3a", 0, 0, 0.6936], ["Se", "3a", 0, 0, 0.803], ["Se", "3a", 0, 0, 0.9136]], "relaxed_in": "r²SCAN+rVV10", "starting_structure": "a calculated one from the Materials Project"}, "ground_state": {"method": "r²SCAN+rVV10", "program": "dft", "energy_above_hull_meV_per_atom": 4, "magnetic_order": "none"}, "notes_on_the_results": {"notes": ["The numbers that follow are only as calculated, and are too unsure to count as results. The response to a field didn't converge with the k-points of our usual mesh, and no finer one was run.", "Electronic permittivity ε∞, with the ions held: 13.99 in the plane of a and b and 9.12 along c, with a mean of 12.37. Well below the gap and above the vibrations, the mean gives a refractive index of 3.516, and the birefringence is 0.721, with the lower index for a field along c.", "Born charges in e, as means over directions, with their range over an element's sites: Bi +4.77 to +5.23, In +4.23, Se −4.28 to −2.30.", "Where the gap without exact exchange is narrow or closed, as it is here, HSE06's electronic permittivity can be far off.", "Spin–orbit coupling more than halves the gap in r²SCAN+rVV10, so these values, which leave it out, may be far off."]}, "run_times": {"this_property": ["HSE06 single point (10 atoms, 49 k-points): 25 s on 16 vCPUs (AMD EPYC).", "HSE06 DFPT permittivity and Born charges with their ground state (10 atoms, 49 k-points): 22 min on 32 vCPUs (AMD EPYC).", "r²SCAN DFPT permittivity and Born charges with their ground state (10 atoms, 49 k-points): 2.0 min on 16 vCPUs (AMD EPYC).", "r²SCAN DFPT permittivity and Born charges with their ground state (10 atoms, 169 k-points, further k-points of its own for the field's response): 1.9 min on 16 vCPUs (AMD EPYC).", "Together these used 13 vCPU-hours."]}}